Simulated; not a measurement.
{"formula": "YScSb", "space_group": "P4/nmm", "property": "magnetic moments under pressure", "method": {"name": "r²SCAN, from cells of slightly less and more volume with the shape and atoms relaxed, at 0 K", "program": "dft", "known_error": "In our tests of r²SCAN on three strongly magnetic metals, the net moment's fall with pressure was within 12% of the measured one in two of them, but three times too small in YFe₂, and in 29 crystals whose d ln m/d ln V was 1 or more, another meta-GGA found no magnetic order in half, and typically differed by a factor of two in the rest."}, "notes": ["The values leave out spin–orbit coupling."], "caution": "The crystal's structure or ground state is in some doubt; see the notes after the results.", "values": {"log_moment_slope_with_log_volume": 2.1, "hydrostatic_bulk_modulus_GPa": 73.1}, "structure": {"origin_choice": 2, "cell": {"a": 4.34, "c": 8.186}, "sites": [["Y", "2c", 0.25, 0.25, 0.3499], ["Sc", "2a", 0.75, 0.25, 0], ["Sb", "2c", 0.25, 0.25, 0.7356]], "relaxed_in": "r²SCAN", "starting_structure": "a calculated one from the Materials Cloud three-dimensional crystals database, as copied in the data set Massive Atomic Diversity"}, "ground_state": {"method": "r²SCAN", "program": "dft", "energy_above_hull_meV_per_atom": 0, "magnetic_order": "ferromagnetic", "kind_of_order_is_decided_in_this_method": false}, "notes_on_the_results": {"notes": ["With 2% less and more volume (steps of 0.02 in ln V), and the shape and atoms relaxed, in the same magnetic order, the pressure changes by +1.52 and −1.40 GPa, which is a bulk modulus of 73.1 GPa. Each 1% of volume changes a by 0.34% and c by 0.31%.", "The integral of the spin density's size, which is 0.16 μB per atom, changes by −4.03% when squeezed and by +4.37% when stretched, so d ln m/d ln V is 2.10. The net moment changes by −0.005 and +0.004 μB per formula unit.", "The remaining notes are on the crystal's structure and ground state.", "Learned potentials relaxed some other structures of this formula and put them higher, and DFT didn't calculate them, so one may still be lower.", "The magnetic order is undecided, since the lowest states are too close to rank with confidence. DFT often gives a metal weak moments that the real one lacks, so this one's may not be real."]}, "run_times": {"this_property": ["r²SCAN relaxation in a fixed cell, 5 runs (6 atoms, 576 k-points, spin-polarised): from 13 s (1 step) to 19 s (2 steps) on 16 vCPUs (AMD EPYC), summing to 82 s."]}}